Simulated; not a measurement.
{"formula": "LaPS4", "space_group": "P2_1/m", "property": "electric field gradients and quadrupole couplings", "method": {"name": "r²SCAN+rVV10", "program": "dft", "known_error": "In our tests on 74 crystals, 83 quadrupole couplings of various elements lay typically 10% from the measured ones, and within 25% four times in five, though small ones can be far off."}, "notes": ["The gradients are for atoms at rest. Vzz is the tensor's principal value of largest size. A coupling is the size of eQVzz/h, for the isotope's tabulated quadrupole moment Q (Stone, IAEA, INDC(NDS)-0833, 2021). A site's number counts its element's sites in the structure's order.", "The remaining notes are on the crystal's structure and ground state.", "The gap in r²SCAN+rVV10 is typically 20 to 30% too narrow, by our tests."], "caution": "The crystal's structure or ground state is in some doubt; see the notes after the results.", "structure": {"cell": {"a": 5.755, "b": 8.884, "c": 5.893, "beta": 100.14}, "sites": [["La", "2e", 0.1273, 0.25, 0.1904], ["P", "2e", 0.6116, 0.25, 0.6927], ["S", "2e", 0.2583, 0.25, 0.6953], ["S", "2e", 0.6497, 0.25, 0.3577], ["S", "4f", 0.2252, 0.5731, 0.1209]], "relaxed_in": "r²SCAN+rVV10", "starting_structure": "a calculated one from the Alexandria database"}, "values": {"sites": {"La": {"Vzz_1e21_V_per_m2": -9.52, "asymmetry": 0.56, "Vzz_axis": "at 32° to its shortest bond (to S)", "isotope": "139La", "quadrupole_coupling_size_MHz": 47.4, "highest_NQR_line_MHz": 9.83}, "P": {"Vzz_1e21_V_per_m2": -0.91, "asymmetry": 0.47}, "S1": {"Vzz_1e21_V_per_m2": 17.3, "asymmetry": 0.27, "isotope": "33S", "quadrupole_coupling_size_MHz": 29.0, "highest_NQR_line_MHz": 14.7}, "S2": {"Vzz_1e21_V_per_m2": 17.8, "asymmetry": 0.31, "isotope": "33S", "quadrupole_coupling_size_MHz": 29.9, "highest_NQR_line_MHz": 15.2}, "S3": {"Vzz_1e21_V_per_m2": 17.8, "asymmetry": 0.19, "isotope": "33S", "quadrupole_coupling_size_MHz": 29.9, "highest_NQR_line_MHz": 15.0}}}, "ground_state": {"method": "r²SCAN+rVV10", "program": "dft", "energy_above_hull_meV_per_atom": 76, "magnetic_order": "none"}, "notes_on_the_results": {"notes": ["The remaining notes are on the crystal's structure and ground state.", "The crystal lies 76 meV per atom above another structure of this formula, one from the Materials Project in space group I4_1/acd."]}, "run_times": {"this_property": ["r²SCAN+rVV10 single point with electric field gradients (12 atoms, 150 k-points): 11 s on 16 vCPUs (Intel Xeon)."]}}